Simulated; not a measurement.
{"material": "amorphous Fe₇₃B₂₀Ni₇", "nominal_atomic_percent": {"B": 20.0, "Fe": 73.0, "Ni": 7.0}, "how_its_cells_were_made": "The learned potential PET-OMat-S 1.0 cooled 4 melts of about 100 atoms (starting temperature 2400 to 2600 K) at 66 to 71 K/ps, with its pressure corrected to DFT's, to 45% of their starting temperature, and then to 300 K in a few ps. VASP, in r²SCAN at one k-point, with collinear spin from a ferromagnetic start, then relaxed each glass's atoms and volume at 0 K. So fast a quench leaves more disorder than a real glass has, and the composition may really crystallise or unmix.", "cell": "Number 2 of 4. One cell's values scatter about the glass's.", "atoms_in_the_cell": {"B": 20, "Fe": 73, "Ni": 7}, "structure": {"method": "A learned potential's quench, relaxed in r²SCAN by VASP.", "cubic_cell_side_angstrom": 10.174, "positions_angstrom": {"B": [[2.28, 7.81, 4.92], [1.23, 6.26, 7.56], [9.02, 3.18, 4.59], [4.9, 1.14, 0.37], [2.59, 10.13, 2.89], [6.98, 1.27, 5.67], [4.53, 2.9, 6.46], [0.15, 3.3, 9.27], [8.01, 4.81, 2.14], [7.95, 6.17, 5.39], [4.93, 6.63, 6.28], [4.79, 5.46, 9.94], [4.6, 6.72, 3.0], [1.34, 10.01, 9.24], [8.06, 5.64, 0.52], [8.0, 6.04, 8.91], [2.98, 6.16, 2.57], [0.04, 0.29, 2.04], [7.78, 10.13, 9.26], [2.63, 2.78, 0.89]], "Fe": [[8.89, 2.03, 6.37], [9.51, 3.3, 2.61], [2.91, 7.42, 6.92], [0.82, 9.35, 3.79], [8.54, 4.04, 8.27], [7.19, 4.29, 4.11], [9.47, 9.67, 7.8], [9.38, 5.33, 3.92], [8.73, 3.62, 0.42], [6.81, 5.64, 7.1], [5.2, 4.58, 5.58], [9.07, 7.69, 4.54], [1.03, 5.92, 5.55], [0.81, 0.81, 5.94], [1.77, 1.83, 2.72], [6.73, 1.79, 9.86], [2.71, 2.16, 6.97], [9.67, 9.84, 0.01], [7.69, 1.78, 3.85], [2.75, 9.83, 5.21], [7.52, 9.12, 0.88], [9.98, 8.25, 1.91], [0.98, 7.95, 8.82], [6.13, 6.45, 4.35], [4.4, 0.3, 3.66], [6.46, 9.81, 4.55], [5.92, 5.51, 1.74], [8.8, 1.74, 8.89], [4.17, 7.24, 0.89], [9.84, 5.74, 1.66], [6.21, 0.73, 2.06], [4.9, 8.94, 7.3], [0.7, 1.73, 0.47], [6.61, 4.53, 9.54], [1.69, 6.82, 0.98], [4.48, 4.43, 3.22], [4.8, 0.82, 6.06], [0.8, 1.55, 8.19], [9.93, 1.35, 3.89], [6.91, 0.33, 7.45], [6.94, 7.91, 6.1], [2.33, 3.41, 9.08], [0.68, 4.16, 7.39], [4.57, 8.25, 4.9], [5.54, 2.38, 4.4], [4.69, 3.23, 0.15], [2.93, 4.74, 6.66], [3.3, 4.82, 1.05], [6.49, 7.01, 0.05], [3.22, 2.84, 4.65], [2.95, 1.06, 9.82], [0.72, 8.32, 6.23], [9.23, 6.69, 7.24], [1.68, 9.45, 1.09], [2.74, 5.88, 9.05], [0.85, 3.27, 5.14], [4.15, 2.19, 2.18], [8.73, 9.88, 5.51], [0.11, 5.5, 9.31], [8.87, 4.51, 6.07], [5.81, 8.4, 2.49], [7.44, 8.2, 8.38], [5.63, 9.54, 9.64], [3.42, 6.08, 4.67], [1.76, 4.49, 3.15], [7.87, 7.0, 2.34], [1.12, 6.86, 3.44], [8.38, 9.62, 3.04], [4.74, 1.69, 8.35], [3.1, 8.21, 3.0], [9.07, 7.45, 10.04], [6.63, 2.88, 7.06], [1.03, 4.05, 0.9]], "Ni": [[8.52, 1.37, 1.43], [4.67, 4.22, 8.1], [4.96, 6.79, 8.37], [3.2, 8.55, 9.42], [2.53, 9.95, 7.59], [6.7, 3.16, 1.93], [4.03, 9.8, 1.34]]}}, "density": {"method": "The volume that VASP's r²SCAN gave after the learned potential's quench.", "known_error": "Against 31 measured amorphous metals it was 3% high on average, and its root-mean-square error in a change was 9%.", "g_per_cm3": 7.42}}